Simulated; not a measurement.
{"material": "amorphous In₃₀Zn₂₉Sn₂₇Ge₁₄ oxide", "nominal_atomic_percent": {"Ge": 5.47, "In": 11.72, "O": 60.94, "Sn": 10.55, "Zn": 11.33}, "how_its_cells_were_made": "The learned potential PET-MAD-S 1.6 cooled 6 melts of about 102 atoms (starting temperature 3200 to 3900 K) at 70 to 87 K/ps, with its pressure corrected to DFT's, to 45% of their starting temperature, and then to 300 K in a few ps. VASP, in r²SCAN+rVV10 without spin, then relaxed each glass's atoms and volume at 0 K. Springs kept the hot anions from pairing. So fast a quench leaves more disorder than a real glass has, and the composition may really crystallise or unmix.", "cell": "Number 6 of 6. One cell's values scatter about the glass's.", "atoms_in_the_cell": {"Ge": 5, "In": 12, "O": 62, "Sn": 11, "Zn": 12}, "structure": {"method": "A learned potential's quench, last relaxed in r²SCAN+rVV10 by our DFT code.", "cubic_cell_side_angstrom": 10.836, "positions_angstrom": {"Ge": [[8.02, 10.66, 1.64], [7.37, 8.27, 9.03], [10.21, 4.76, 9.62], [3.36, 5.38, 4.79], [2.88, 10.27, 6.98]], "In": [[4.84, 10.21, 1.52], [8.53, 6.79, 6.35], [2.38, 2.56, 5.62], [1.33, 3.58, 2.84], [0.96, 7.68, 8.12], [10.14, 6.37, 3.38], [4.82, 7.59, 6.93], [10.36, 1.62, 0.24], [5.36, 3.87, 7.34], [4.5, 7.22, 2.88], [9.7, 10.46, 7.96], [6.73, 2.01, 10.26]], "O": [[1.67, 6.06, 7.18], [8.32, 5.3, 2.62], [5.79, 1.99, 6.15], [6.56, 6.92, 3.23], [10.05, 8.24, 6.97], [1.32, 0.6, 0.37], [8.8, 5.04, 10.61], [7.11, 4.69, 6.14], [8.52, 2.44, 5.09], [4.44, 5.02, 3.42], [9.51, 10.54, 0.8], [0.33, 5.17, 1.87], [0.21, 10.47, 3.63], [2.88, 10.16, 2.6], [4.65, 5.93, 8.23], [1.72, 4.91, 4.51], [3.84, 3.24, 8.82], [6.61, 0.25, 0.68], [2.87, 8.26, 9.2], [8.42, 2.32, 0.55], [5.21, 1.03, 3.07], [5.05, 9.17, 3.67], [7.4, 9.13, 2.28], [5.63, 8.34, 8.94], [8.27, 0.78, 3.14], [1.53, 3.41, 7.27], [2.57, 6.79, 2.38], [6.92, 10.59, 5.29], [0.43, 2.71, 4.85], [1.25, 8.41, 0.74], [8.07, 8.36, 10.61], [3.88, 7.0, 5.13], [0.18, 9.29, 9.31], [6.97, 3.6, 8.68], [4.59, 9.75, 6.92], [2.99, 2.37, 3.66], [10.81, 2.04, 2.34], [10.3, 1.21, 9.04], [2.96, 0.58, 5.67], [8.1, 1.34, 7.62], [9.58, 7.47, 1.66], [9.72, 4.38, 7.9], [10.1, 0.05, 5.96], [1.69, 9.09, 6.53], [7.91, 6.74, 8.36], [9.73, 5.51, 5.26], [0.41, 3.47, 10.17], [2.35, 0.31, 8.42], [3.81, 4.19, 6.02], [0.74, 7.75, 4.1], [5.63, 0.97, 8.86], [6.24, 6.22, 0.12], [4.66, 8.18, 0.98], [8.89, 8.21, 4.56], [5.39, 3.09, 0.63], [6.4, 3.31, 3.38], [2.89, 3.55, 1.42], [0.33, 6.26, 9.81], [3.79, 10.72, 10.65], [6.65, 7.71, 5.97], [3.08, 5.75, 10.46], [7.73, 9.68, 8.06]], "Sn": [[4.48, 7.16, 10.09], [1.5, 6.35, 0.74], [6.39, 0.26, 7.2], [10.7, 9.12, 5.2], [7.65, 7.07, 1.42], [2.02, 9.87, 10.21], [10.05, 1.3, 4.24], [6.76, 1.6, 4.34], [6.95, 8.77, 4.28], [8.3, 3.23, 7.0], [4.55, 3.06, 2.52]], "Zn": [[1.78, 8.59, 2.74], [1.41, 0.51, 2.29], [8.52, 3.92, 1.45], [0.8, 2.3, 8.49], [3.9, 10.77, 4.15], [3.82, 1.33, 9.36], [2.76, 4.84, 8.13], [6.98, 5.03, 4.1], [7.2, 5.31, 9.54], [3.79, 3.89, 10.63], [10.09, 8.74, 0.25], [0.46, 4.85, 6.19]]}}, "density": {"method": "The volume that VASP's r²SCAN+rVV10 gave after the learned potential's quench.", "known_error": "It was 4% from the measured density (root mean square) in 45 oxide glasses and dense films.", "g_per_cm3": 6.29}, "thermal_conductivity": {"method": "Calculated by the harmonic theory of Allen and Feldman, in r²SCAN+rVV10 without spin, by our plane-wave PAW DFT code. That relaxed the cell's atoms again at its volume, to 0.003 eV/Å, and found its force constants by perturbation theory, at 500 eV and Γ. They were interpolated to 4×4×4 wavevectors, with the long-ranged forces of the Born charges. A mode's diffusivity sums its couplings to the others by the heat flux, and we gave that sum's delta function a Gaussian's standard deviation of 0.97 meV, which is four spacings of the lower half of the modes. The modes have Bose–Einstein statistics, and the structure is frozen at every temperature. Anharmonicity, the long free paths of sound waves, any electrons' heat and a film's interfaces are left out.", "known_error": "It usually reads low, and it failed its check on films. For about 55 bulk oxide glasses at room temperature, it gave a median 0.8 of the measured value, and 0.65 to 1.1 for eight in ten. About a quarter of those were measured as diffusivities, which we multiplied by our own heat capacities. For 19 oxide and nitride films the median was 0.8 too, but that range was 0.5 to 1.6, and it predicted the changes between one laboratory's films no better than assuming none. In–Zn and In–Ga–Zn oxides read 0.45 to 0.75, and no oxide of Hf or Zr could be checked. Other temperatures are nearly unchecked, and the cold values can be much lower still, as Si₃N₄'s was at 100 K.", "at_300_k_w_per_m_k": 0.769, "along_x_y_and_z_at_300_k_w_per_m_k": [0.755, 0.742, 0.811], "by_temperature_w_per_m_k": {"100 K": 0.445, "150 K": 0.58, "200 K": 0.668, "250 K": 0.728, "300 K": 0.769, "400 K": 0.819, "500 K": 0.846, "600 K": 0.862}}, "dielectric_response": {"method": "Perturbation theory in r²SCAN+rVV10 by our DFT code, on a shifted 2×2×2 mesh, with the ions' part from the harmonic modes at Γ. One soft mode can dominate that part in a cell.", "known_error": "These weren't themselves checked against measurements. In 356 oxide cells both constants were a median 2% above those of a method in VASP, whose static constant erred by about 25% against measured oxides. That one was 1.6 to 1.8 times too high for five of nine films with much La or Zr, and only 0.4 to 0.6 of the four highest measured constants, those of Nb₂O₅, SrTa₂O₆, LaLuO₃ and a bismuth borate.", "electronic_dielectric_constant": 4.23, "static_dielectric_constant": 14.6, "mean_born_charges_e": {"Ge": 3.41, "In": 3.33, "O": -2.06, "Sn": 4.06, "Zn": 2.15}}, "run_times": ["r²SCAN+rVV10 relaxation, perturbation theory with a field and Allen–Feldman sums in our DFT code (102 atoms): 827 s on 16 vCPUs (AMD EPYC)."]}